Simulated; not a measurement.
{"property": "how strain changes a hop's barrier", "host": "diamond", "formula": "C", "defect": "an interstitial Hf", "symbol": "Hf_i", "method": "Plane-wave PAW DFT, in a supercell of 256 sites with one k-point away from Γ, Gaussian smearing of 0.01 eV and no symmetry, at 0 K and without vibrations, dispersion or spin–orbit coupling. The starts are the lowest form and the highest saddle of the lowest path for long-range travel that a search with elastic bands had found in r²SCAN, without strain and with an older build. r²SCAN relaxed the atoms to 0.005 eV/Å without strain, and to 0.01 at each strain of the series. The saddle, to twice those forces, came from a minimum-mode search that tested its curvature and order once but not its ends, and was mostly followed by relaxations across that mode and our own Newton steps along it. HSE06 and PBEsol each moved the atoms again, without strain. Each method has its own lattice and elastic constants, and its cutoff's middle is 450 eV in r²SCAN, 390 eV in HSE06 and 390 eV in PBEsol. Each relaxed cell was searched for lower electronic states. A strained one starts from the unstrained structure and magnetic order, so another form may come lower under strain. Dipoles come from the stress less the perfect supercell's, averaged over the defect's own symmetry.", "known_error": "This kind missed its check against measurements. The main methods missed five measured migration volumes, all small, by 93% of their mean size on average. Only one was in a host with a gap, germanium, where r²SCAN has the right sign but over twice the size. No saddle's anisotropy was checked. A migration volume can depend on the supercell's size, mostly in oxides and Ge. In r²SCAN a larger supercell changed 13 of 77 migration volumes by over 10% and 0.5 Å³, with a median of 19% among those. Ten of them were among the 32 in oxides, and two among the five in Ge.", "definitions": "Strain and stress are positive in tension. The conventional cell's a lies along x and its b in the plane of x and y, and tensors are listed as xx, yy, zz, yz, xz and xy. The elastic dipole is minus the formation energy's slope in the strain, with the atoms' chemical potentials fixed. The relaxation volume is that energy's slope in the pressure, where 1 Å³ is 6.24 meV/GPa. It's the crystal's change of volume at a fixed number of sites. An atom's listed neighbours are only its nearest, and may leave out bonds that are over about a tenth longer. The barrier is the saddle's energy over the lowest form's, which needn't lie beside it, and leaves out the defect's formation. The migration dipole is the saddle's less the mean over the lowest form's orientations, and a positive migration volume means that pressure raises the barrier. Under biaxial strain the crystal is a film on the named plane with a free face, and under uniaxial stress a bar along the named direction with free sides, both by linear elasticity. Slopes are for the printed orientation under each equivalent plane or direction. The series takes at each sign the one that lowers the energy most, as if the defect could turn, and does so for the form and the saddle separately, so it gives the easiest copy of this hop, which needn't be enough for long-range travel. The barrier's slopes hold only while a strain splits the lowest form's orientations by less than kT.", "notes": ["Another path's top lay within 0.15 eV of this saddle, and could come lower under strain.", "This charge needn't be the stable one at a given Fermi level.", "The series changes the barrier by more than the margin at which the search met another saddle on this path and another form. No such rival was strained, so at the larger strains this needn't be the barrier to travel."], "host_crystal": {"space_group": "Fd-3m", "a_b_c_Å": {"r²SCAN": [3.56, 3.56, 3.56], "HSE06": [3.545, 3.545, 3.545], "PBEsol": [3.554, 3.554, 3.554]}, "volume_per_atom_Å3": {"r²SCAN": 5.64, "HSE06": 5.57, "PBEsol": 5.61}, "bulk_modulus_GPa": {"r²SCAN": 451, "HSE06": 471, "PBEsol": 451}, "elastic_constants_in_r²SCAN_GPa": {"C11": 1113, "C12": 120, "C44": 588}, "band_gap_eV": {"r²SCAN": 4.36, "HSE06": 5.33, "PBEsol": 4.03}, "gap_under_pressure_meV_per_GPa": {"r²SCAN": 5.1, "HSE06": 5.3, "PBEsol": 5.0}}, "lowest_form": {"charge": 0, "net_spin_μB": 0, "structure_in_r²SCAN": {"point_group_within_0.04_Å": "m", "in_words": "One Hf lies between the sites, with 6 C at 1.94 to 1.99 Å, 4 C at 2.15 to 2.28 Å and 1 C at 2.55 Å. One C has 4 C at 1.40 to 1.56 Å, and lies 0.67 Å from a site of C, which in the perfect crystal has 4 neighbours at a mean 1.54 Å. One C lies between the sites, with 4 C at 1.40 to 1.60 Å. A site of C, which in the perfect crystal has 4 neighbours at a mean 1.54 Å, is empty, with 4 C at 1.55 to 1.61 Å from its middle. The host's other largest moves are C by 0.69 Å, C by 0.56 Å, C by 0.56 Å and C by 0.34 Å.", "nearest_atoms_Å": ["Hf -0.82 0.82 0.77", "C 0.36 -0.36 -1.15", "C 0.64 -0.64 0.19", "C 1.67 -1.67 0.41", "C -0.25 -1.60 -1.75", "C 1.60 0.25 -1.75", "C -0.74 0.74 -1.20", "C 1.11 0.71 0.92", "C -0.71 -1.11 0.92", "C -2.18 2.18 0.35", "C -0.34 2.15 2.17", "C -2.15 0.34 2.17", "C -2.99 1.18 1.18", "C -1.18 2.99 1.18", "C -1.15 1.15 3.00"]}, "Bader_charges_and_volumes_in_r²SCAN": "Hf +1.80 e and 8.5 Å³; C +0.02 e and 5.0 Å³; C -0.12 e and 5.1 Å³", "elastic_dipole_eV": {"r²SCAN": [62.7, 62.7, 100.8, 7.8, -7.8, -32.1], "HSE06": [64.0, 64.0, 101.9, 7.8, -7.8, -32.6], "PBEsol": [61.2, 61.2, 96.6, 6.7, -6.7, -30.6]}, "relaxation_volume_Å3": {"r²SCAN": 26.8, "HSE06": 26.1, "PBEsol": 25.9}}, "saddle": {"charge": 0, "net_spin_μB": 0, "structure_in_r²SCAN": {"point_group_within_0.04_Å": "m", "in_words": "One Hf lies between the sites, with 10 C at 1.91 to 2.21 Å. One C lies between the sites, with 3 C at 1.34 to 1.46 Å. A site of C, which in the perfect crystal has 4 neighbours at a mean 1.54 Å, is empty, with 2 C at 1.53 Å and 2 C at 1.83 Å from its middle. The host's other largest moves are C by 0.61 Å, C by 0.61 Å, C by 0.36 Å and C by 0.36 Å.", "nearest_atoms_Å": ["C 0.69 0.69 0.23", "Hf -0.67 -0.67 -0.51", "C 0.94 0.94 1.52", "C 1.27 -0.50 -0.40", "C -0.50 1.27 -0.40", "C -1.04 -1.04 1.39", "C -0.15 -2.05 -1.71", "C -2.05 -0.15 -1.71", "C -1.94 -1.94 0.35", "C -1.02 -1.02 -2.56", "C -0.96 -2.85 -0.67", "C -2.85 -0.96 -0.67"]}, "Bader_charges_and_volumes_in_r²SCAN": "Hf +1.81 e and 8.3 Å³; C -0.18 e and 5.0 Å³", "elastic_dipole_eV": {"r²SCAN": [77.2, 77.2, 84.2, 8.9, 8.9, 45.9], "HSE06": [78.8, 78.8, 85.6, 9.1, 9.1, 46.8], "PBEsol": [74.7, 74.7, 81.2, 7.7, 7.7, 43.3]}, "relaxation_volume_Å3": {"r²SCAN": 28.3, "HSE06": 27.6, "PBEsol": 27.3}}, "hop": {"largest_moves_between_its_ends": "C by (-0.6, -0.6, 0.2) Å", "barrier_eV": {"r²SCAN": 3.39, "HSE06": 3.43, "PBEsol": 3.35}, "migration_dipole_eV": {"r²SCAN": [1.8, 1.8, 8.9, 8.9, 8.9, 45.9], "HSE06": [2.2, 2.2, 9.0, 9.1, 9.1, 46.8], "PBEsol": [1.8, 1.8, 8.2, 7.7, 7.7, 43.3]}, "migration_volume_Å3": {"r²SCAN": 1.5, "HSE06": 1.5, "PBEsol": 1.4}, "slopes_of_the_barrier": {"meV_per_%_of_biaxial_strain": {"(0 0 1)": {"r²SCAN": -17, "HSE06": -22, "PBEsol": -14}, "(0 1 0), (1 0 0)": {"r²SCAN": -103, "HSE06": -106, "PBEsol": -95}}, "meV_per_%_of_strain_under_uniaxial_stress": {"[1 1 0]": {"r²SCAN": -473, "HSE06": -483, "PBEsol": -444}, "[1 -1 0]": {"r²SCAN": 456, "HSE06": 462, "PBEsol": 431}, "[1 0 -1], [0 1 -1]": {"r²SCAN": 39, "HSE06": 39, "PBEsol": 31}, "[0 1 1], [1 0 1]": {"r²SCAN": -141, "HSE06": -144, "PBEsol": -125}}}, "classical_rates_with_an_assumed_prefactor_of_1e13_per_s": {"at_400_°C": {"log10_of_hops_per_s": {"r²SCAN": -12.4, "HSE06": -12.6, "PBEsol": -12.1}, "factor_at_1_GPa_of_pressure": {"r²SCAN": 0.85, "HSE06": 0.85, "PBEsol": 0.86}, "range_of_the_methods_in_decades": 0.6}, "at_1000_°C": {"log10_of_hops_per_s": {"r²SCAN": -0.4, "HSE06": -0.6, "PBEsol": -0.3}, "factor_at_1_GPa_of_pressure": {"r²SCAN": 0.92, "HSE06": 0.92, "PBEsol": 0.92}, "range_of_the_methods_in_decades": 0.3}}}, "agreement_of_the_methods": "Each of the defect's volumes and slopes has 3 methods. Of the 9 that aren't close to zero, they agree on every sign, and their range is a median 8% of the largest size.", "series_in_r²SCAN": {"hydrostatic_pressure": {"volume_change_%": [-1.5, 0.0, 1.5], "pressure_GPa": [6.97, 0.0, -6.56], "lowest_form": {"change_in_formation_energy_meV": [1145, 0, -1116], "mean_distance_from_Hf_to_its_7_nearest_C_Å": [1.982, 1.991, 2.001]}, "saddle": {"change_in_formation_energy_meV": [1208, 0, -1178], "mean_distance_from_Hf_to_its_8_nearest_C_Å": [1.972, 1.981, 1.99]}, "barrier_eV": [3.455, 3.392, 3.33]}, "biaxial_strain_on_(0 0 1)_unless_another_is_named": {"strain_%": [-2.0, -1.0, 0.0, 1.0, 2.0], "stress_GPa": [-26.07, -12.54, 0.0, 11.62, 22.38], "volume_change_per_unit_strain": 1.78, "lowest_form": {"plane": ["(0 0 1)", "(0 0 1)", null, "(0 1 0)", "(0 1 0)"], "change_in_formation_energy_meV": [2135, 1052, 0, -1479, -2918], "mean_distance_from_Hf_to_its_7_nearest_C_Å": [1.968, 1.98, 1.991, 2.003, 2.014]}, "saddle": {"plane": ["(0 0 1)", "(0 0 1)", null, "(0 1 0)", "(0 1 0)"], "change_in_formation_energy_meV": [2788, 1378, 0, -1433, -2838], "mean_distance_from_Hf_to_its_8_nearest_C_Å": [1.96, 1.97, 1.981, 1.992, 2.004]}, "barrier_eV": [4.045, 3.718, 3.392, 3.437, 3.472]}, "uniaxial_stress_along_[1 1 0]_unless_another_is_named": {"strain_%": [-1.0, 0.0, 1.0], "stress_GPa": [-12.3, 0.0, 11.54], "volume_change_per_unit_strain": 0.88, "lowest_form": {"direction": ["[1 1 0]", null, "[1 -1 0]"], "change_in_formation_energy_meV": [182, 0, -829], "mean_distance_from_Hf_to_its_7_nearest_C_Å": [1.988, 1.991, 2.0]}, "saddle": {"direction": ["[1 -1 0]", null, "[1 1 0]"], "change_in_formation_energy_meV": [203, 0, -1135], "mean_distance_from_Hf_to_its_8_nearest_C_Å": [1.979, 1.981, 1.989]}, "barrier_eV": [3.412, 3.392, 3.086]}}, "run_times": ["r²SCAN relaxation and search for lower states of the perfect supercell, in the DFT code (256 atoms): 114 s on 8 vCPUs (AMD EPYC).", "r²SCAN relaxation and search for lower states, in the DFT code (257 atoms): 304 s on 8 vCPUs (Intel Xeon).", "r²SCAN relaxations and searches for lower states under strain of the perfect supercell, in the DFT code, 5 runs (256 atoms): 117 to 241 s each on 8 vCPUs (AMD EPYC).", "r²SCAN relaxations and searches for lower states under strain, in the DFT code (257 atoms): 1,407 s on 8 vCPUs (AMD EPYC).", "r²SCAN saddle search and search for lower states, in the DFT code (257 atoms): 1,021 s on 8 vCPUs (Intel Xeon).", "r²SCAN saddle searches and searches for lower states under strain, in the DFT code (257 atoms): 2,290 s on 8 vCPUs (Intel Xeon).", "HSE06 relaxation and search for lower states of the perfect supercell, in the DFT code (256 atoms): 571 s on 8 vCPUs (AMD EPYC).", "HSE06 relaxation and search for lower states, in the DFT code (257 atoms): 1,304 s on 8 vCPUs (Intel Xeon).", "HSE06 saddle search and search for lower states, in the DFT code (257 atoms): 2,477 s on 8 vCPUs (Intel Xeon).", "PBEsol relaxation and search for lower states of the perfect supercell, in the DFT code (256 atoms): 39 s on 8 vCPUs (AMD EPYC).", "PBEsol relaxation and search for lower states, in the DFT code (257 atoms): 89 s on 8 vCPUs (Intel Xeon).", "PBEsol saddle search and search for lower states, in the DFT code (257 atoms): 156 s on 8 vCPUs (Intel Xeon)."]}